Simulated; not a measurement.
{"formula": "Fe2Ga", "space_group": "Pnma", "property": "magnetic ground state among collinear orders", "method": {"name": "r²SCAN", "program": "dft", "known_error": "On metals of V to Ni other than oxides and halides in our tests, it told rightly whether a magnet has a net moment or is an antiferromagnet in 82 of 96, made strong magnets' net moments 14% too large on average, and gave moments to 13 of 22 that have no magnetic order. Its competing phases and elements may have used one too. Put on one zero, their energies agreed within 0.13 meV per atom in nine of ten, but about one magnetic run in fifty ended in another state."}, "notes": ["The moments are spins alone, and a site's is that within a sphere whose radius is about 0.4 of its atom's shortest bond.", "A label such as Fe1 counts that element's sites, in the structure's order.", "Moments that are too large can reverse the polarisation's sign, as they do in iron.", "r²SCAN puts the magnetic metals Cr, Fe and Co too low in energy beside many of their compounds, so one that has been made can seem unstable, most of all where that element is among its competing phases.", "In our tests r²SCAN made most magnetic metals' net moments too large, a few by over half. A weak moment can be several times too large, and even a large one may not be real."], "caution": "Some of these results are doubtful; see the notes after them.", "values": {"magnetic_order": "ferromagnetic", "kind_of_order_is_decided_in_this_method": true, "net_moment_μB_per_formula_unit": 5.01, "magnetisation_T": 1.56, "site_moments_μB": {"Fe1": 2.66, "Fe2": 2.66, "Ga": -0.1}, "spin_polarisation_at_fermi_level_percent": -14, "list_of_orders": [{"order": "parallel spins", "energy_meV_per_magnetic_atom": 0}, {"order": "spins opposed in none of the Fe1–Fe2 pairs at 2.59 Å, 1/3 at 2.61 Å and none of the Fe2–Fe2 pairs at 3.63 Å", "energy_meV_per_magnetic_atom": 113}, {"order": "spins opposed in 1/4 of the Fe1–Fe2 pairs at 2.59 Å, 1/6 at 2.61 Å and half of the Fe2–Fe2 pairs at 3.63 Å", "energy_meV_per_magnetic_atom": 128}, {"order": "spins opposed in all of the Fe1–Fe2 pairs at 2.59 Å, none at 2.61 Å and all of the Fe2–Fe2 pairs at 3.63 Å", "energy_meV_per_magnetic_atom": 220}]}, "structure": {"cell": {"a": 5.209, "b": 3.724, "c": 7.692}, "sites": [["Fe", "4c", 0.0981, 0.25, 0.2525], ["Fe", "4c", 0.142, 0.25, 0.9147], ["Ga", "4c", 0.1534, 0.25, 0.5884]], "relaxed_in": "r²SCAN", "starting_structure": "a calculated one from the Alexandria database"}, "ground_state": {"method": "r²SCAN", "program": "dft", "energy_above_hull_meV_per_atom": 26}, "notes_on_the_results": {"notes": ["By their coarse meshes of k-points, the list's energies can be several meV off.", "The polarisation is averaged over about 0.1 eV, and is negative since it favours the minority spin.", "This is the lowest state found from 18 collinear starts. The list's distances and energies, per Fe, are from rougher runs with fewer k-points, on the structure relaxed from parallel spins. One opposed order ends in a cell of another shape, which differs from this one by a strain of up to 10%, and lies 85 meV per Fe above this state. That isn't a coupling of the spins. An order that turns over less often, as with two layers up and two down, lies closer to parallel spins, at +105 meV per Fe with the full k-points, but isn't counted as the best other state. The list leaves out further states, from +137 up."]}}